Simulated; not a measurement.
{"formula": "CuMnSeS", "space_group": "R3m", "property": "magnetic ground state among collinear orders", "method": {"name": "r²SCAN", "program": "dft", "known_error": "On metals of V to Ni other than oxides and halides in our tests, it told rightly whether a magnet has a net moment or is an antiferromagnet in 82 of 96, made strong magnets' net moments 14% too large on average, and gave moments to 13 of 22 that have no magnetic order. Its competing phases and elements may have used any of our builds. Put on one zero, their energies agreed within 0.13 meV per atom in nine of ten, but about one magnetic run in fifty ended in another state."}, "notes": ["The moments are spins alone, and a site's is that within a sphere whose radius is about 0.4 of its atom's shortest bond.", "Plain r²SCAN's moments in the antiferromagnetic metals that we tested were about right where the measured ones are large, but 1 to 2 μB too high where those are about 2 μB or less. Plain r²SCAN also gives moments, small or large, to many metals that have no magnetic order.", "Without a U, r²SCAN can turn an insulating sulfide or selenide with moments into a metal, as r²SCAN did GaV₄S₈ in our tests, though most such metals had no gap in HSE06 either."], "caution": "Some of these results are doubtful; see the notes after them.", "values": {"magnetic_order": "antiferromagnetic", "kind_of_order_is_decided_in_this_method": true, "net_moment_μB_per_formula_unit": 0.0, "site_moments_μB": {"Cu": [0.1, -0.1], "Mn": [4.0, -4.0], "Se": [0.08, -0.08]}, "list_of_orders": [{"order": "the ground state's order (spins opposed in 2/3 of the Mn–Mn pairs at 3.90 Å, 2/3 at 6.71 Å and 2/3 at 6.75 Å)", "energy_meV_per_magnetic_atom": -33}, {"order": "spins opposed in 2/3 of the Mn–Mn pairs at 3.90 Å, 2/3 at 6.71 Å and 1/3 at 6.75 Å", "energy_meV_per_magnetic_atom": -17.0}, {"order": "spins opposed in 2/3 of the Mn–Mn pairs at 3.90 Å, 1/3 at 6.71 Å and 1/3 at 6.75 Å", "energy_meV_per_magnetic_atom": -3.1}, {"order": "parallel spins", "energy_meV_per_magnetic_atom": 0}]}, "structure": {"cell": {"a": 3.87, "c": 19.059}, "sites": [["Cu", "3a", 0, 0, 0], ["Mn", "3a", 0, 0, 0.4944], ["Se", "3a", 0, 0, 0.6248], ["S", "3a", 0, 0, 0.1199]], "relaxed_in": "r²SCAN", "starting_structure": "a calculated one from the Alexandria database"}, "ground_state": {"method": "r²SCAN", "program": "dft", "energy_above_hull_meV_per_atom": 38}, "notes_on_the_results": {"notes": ["By their coarse meshes of k-points, the list's energies can be several meV off.", "Spins are opposed in 2/3 of the Mn–Mn pairs at 3.87 Å. The spins form alternating (012) layers, 3.2 Å apart.", "This is the lowest state found from ten collinear starts. The list's distances and energies, per Mn, are from rougher runs with fewer k-points, on the structure relaxed from parallel spins. With the two compared states relaxed and with the full k-points, this state lies 33 meV per Mn below parallel spins. The list leaves out further states, from +2.2 up.", "In its magnetic order, a distortion strains the crystal by up to 0.6% and shifts atoms by up to 0.01 Å, which is averaged out in the structure that is given."]}}